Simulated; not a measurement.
{"formula": "NiPt", "space_group": "P4/mmm", "property": "dilute substitutional solute", "of": {"solute": "W"}, "method": {"name": "r²SCAN supercell, relaxed in a fixed cell and corrected for its strain", "program": "dft", "known_error": "In pure non-magnetic metals, plain r²SCAN missed 22 measured heats of solution by 0.13 eV on average and up to 0.5, 32 changes of volume by 0.6 Å³ and up to 3.8, with transition metals' the worst, and 18 bindings with a vacancy by 0.07 eV and up to 0.2, and all three heats at saturation were 0.3 to 0.7 eV too high; no compound was checked; no magnet was checked in this functional."}, "notes": ["One atom of W took the place of one of Ni or Pt in a ferromagnetic supercell of 64 atoms that repeats every 10.5 Å, and the atoms were relaxed in the fixed cell. Each of two unlike sites was calculated.", "No site between the atoms was calculated. Each relaxation kept its starting symmetry, so a lower form with less would have been missed. Zero-point motion and the entropy of vibrations are left out.", "The values leave out spin–orbit coupling.", "The remaining notes are on the crystal's structure and ground state.", "r²SCAN can give a metal moments that are too large, or that the real one lacks, and can choose the wrong order."], "caution": "The crystal's structure or ground state is in some doubt; see the notes after the results.", "structure": {"cell": {"a": 2.71, "c": 3.572}, "sites": [["Ni", "1a", 0, 0, 0], ["Pt", "1d", 0.5, 0.5, 0.5]], "relaxed_in": "r²SCAN", "starting_structure": "a calculated one from the Materials Project"}, "values": {"replaces": "Ni", "heat_of_solution_from_its_element_eV": -0.85, "chemical_potential_of_the_replaced_atom_for_that_heat_from_its_element_eV": -0.16, "heat_of_solution_at_saturation_eV": 0.0, "change_of_volume_Å3_per_solute_atom": 5.1, "solute_moment_μB": -0.1}, "ground_state": {"method": "r²SCAN", "program": "dft", "energy_above_hull_meV_per_atom": 0, "magnetic_order": "ferromagnetic"}, "notes_on_the_results": {"notes": ["Its heat of solution on Ni is −0.85 eV, counted from bcc W (space group Im-3m), so dissolving it gives off heat. That is for the growth of the host that favours the solute most, with a chemical potential, counted from the element at 0 K, of −0.16 eV for Ni, in equilibrium with solid Ni₃Pt₅ from Alexandria. It would be −0.07 eV on Pt, in the growth that favours each. So those differences aren't site preferences. In a growth in which the host is poorest in Ni, the W prefers the site of Ni to that of Pt by 0.89 eV. In a growth in which the host is poorest in Pt, the W prefers the site of Ni to that of Pt by 0.66 eV. At saturation the heat on Ni is 0.00 eV, with chemical potentials, counted from the elements at 0 K, of −0.81 eV for W and −0.12 eV for Ni, in equilibrium with solid WNi₅Pt₆ from Alexandria. That heat depends on how stable solid WNi₅Pt₆ really is, for which only a predicted structure was used. With little or no cost even then, it may dissolve far beyond the dilute limit, or form a compound that isn't listed.", "Relaxing moves the nearest atoms: 8 Pt by 0.01 Å outwards on average; 4 Ni by 0.01 Å inwards on average. By the cell's stress and the host's bulk modulus, each atom of W would swell the crystal by 5.1 Å³, or 39% of a mean atom's volume. For the fixed cell's strain, 0.01 eV has been taken off its energy there. The W has a moment of 0.14 μB, against the host's. It changes the crystal's net moment by −3.17 μB.", "The remaining notes are on the crystal's structure and ground state.", "Learned potentials relaxed some other structures of this formula and put them higher, and DFT didn't calculate them, so one may still be lower."]}, "run_times": {"this_property": ["Choice of a supercell: 3 s on 16 vCPUs (Intel Xeon).", "r²SCAN single point, 3 runs (2 atoms, 6,144 k-points, spin-polarised): 10 to 19 s each on 4 vCPUs (AMD EPYC), summing to 46 s.", "r²SCAN single point, 6 runs (64 atoms, spin-polarised): from 64 s (3×3×3 k-mesh) to 5.1 min (192 k-points) on 16 vCPUs (AMD EPYC), summing to 15 min.", "r²SCAN relaxation in a fixed cell, 4 runs (64 atoms, 3×3×3 k-mesh, spin-polarised): from 2.0 min (5 steps) to 3.5 min (8 steps) on 16 vCPUs (AMD EPYC), summing to 9.8 min.", "Together these used 6.8 vCPU-hours.", "Its runs, timed or not, include those on the perfect crystal, but not any shared ones behind its elements' energies and its competing phases."]}}